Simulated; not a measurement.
{"material": "amorphous Si₀.₈In₀.₂O₁.₁₆N₀.₅ on GaN", "family": "amorphous insulators on GaN and silicon carbide", "design": {"channel": "GaN", "host": "Si", "guest": "In", "share": 0.2, "nitrogen": 0.3}, "what": "one cell of amorphous Si₀.₈In₀.₂O₁.₁₆N₀.₅", "formula": "In9N23O53Si37", "method": "Quenched from the melt with the learned potential PET-MAD, which also gave the vibrations, and relaxed with its cell in r²SCAN (our DFT code). The gap with vibrations is from one snapshot, so its difference from the gap at rest is noisy. A gap is at Γ. It passes over one filled level for every 20 anions, and up to as many empty ones that are spread over fewer than ten atoms. The optical permittivity is from r²SCAN in VASP.", "check_against_measurements": {"summary": "Barriers for holes were compared with 18 photoemission values from three groups, mostly of simple oxides on GaN. A change of insulator within one group's values was 0.63 eV off, against 1.03 eV for predicting no change, but among the metal oxides alone it was hardly better than predicting no change. Barriers for electrons failed the same check (1.6 eV off, no better than no change), and oxynitrides, the interface's own dipole and the other properties are unchecked.", "properties": {"barrier for holes": {"bar": "missed, with an error in a change of 0.63 eV, where 0.5 was allowed and predicting no change gives 1.03", "least_change_taken_as_resolved": "0.65 eV"}}, "failed": {"barrier for electrons": "an error in a change of 1.63 eV, against a bar of 0.50 and 1.60 for predicting no change"}}, "known_limit": "Against 12 measured cases on GaN and SiC, ten of this method's conduction edges were within about 0.8 eV, as often high as low. MgO's was about 3 eV too low, and that of an oxide of Al and Ti 1.5 eV too high. So a change in the barrier for electrons between insulators was no better than predicting none.", "caveats": ["By our own rule, a cell is partly crystallised if its cations' strongest Bragg peak is over half a perfect crystal's. Glassy ones have 0.15 to 0.4 of it, and some lie between.", "The hybrid's gaps of these glasses can miss those of real films by about 2 eV either way. Silica's is 9.9 eV against a measured 8.9 (Afanas'ev and Stesmans, 2000), and MgO's barriers on GaN are 2.3 eV for holes and 0.1 for electrons, against a measured 1.2 and 2.8 (Supardan and colleagues, 2019)."], "quench_ps": 13.8, "partly_crystallised": false, "density_g_cm3": 3.218, "optical_permittivity_zz": 2.937, "gap_ev": {"r2scan": 2.221, "hse06": 3.182, "dielectric_dependent_pbe0": 4.724, "dielectric_dependent_pbe0_with_vibrations": 4.278}, "cations": {"In": {"anions_around": 4.222, "median_bond_angstrom": 2.136}, "Si": {"anions_around": 4.027, "median_bond_angstrom": 1.651}}, "largest_force_left_ev_angstrom": 0.026, "structure_from_learned_potential": {"lattice_angstrom": [[11.892, 0.0, 0.0], [0.0, 11.892, 0.0], [0.0, 0.0, 11.892]], "sites_fractional": [["O", 0.6483, 0.9265, 0.0247], ["O", 0.1843, 0.8831, 0.6114], ["O", 0.791, 0.688, 0.5508], ["Si", 0.3013, 0.4335, 0.8316], ["Si", 0.0787, 0.9833, 0.9223], ["Si", 0.869, 0.9966, 0.5034], ["In", 0.2579, 0.542, 0.442], ["O", 0.5674, 0.4292, 0.6548], ["N", 0.0866, 0.3397, 0.295], ["O", 0.3144, 0.2251, 0.0522], ["Si", 0.4559, 0.7224, 0.0956], ["Si", 0.4477, 0.3664, 0.3279], ["Si", 0.9777, 0.5661, 0.4199], ["Si", 0.6971, 0.7311, 0.2196], ["O", 0.7964, 0.818, 0.752], ["O", 0.5733, 0.1894, 0.7834], ["In", 0.4873, 0.9621, 0.6596], ["O", 0.0212, 0.4456, 0.9046], ["In", 0.9284, 0.7773, 0.8627], ["O", 0.1564, 0.1328, 0.1715], ["O", 0.0931, 0.9833, 0.7863], ["Si", 0.2065, 0.325, 0.3695], ["In", 0.9142, 0.2186, 0.6424], ["O", 0.7614, 0.0705, 0.1831], ["Si", 0.08, 0.7336, 0.0422], ["Si", 0.0648, 0.9152, 0.6716], ["Si", 0.5798, 0.4226, 0.1258], ["Si", 0.8066, 0.1271, 0.3018], ["O", 0.3796, 0.6114, 0.1118], ["N", 0.3895, 0.3148, 0.8494], ["O", 0.1184, 0.2641, 0.9804], ["O", 0.7676, 0.6509, 0.1357], ["Si", 0.7708, 0.3541, 0.013], ["O", 0.3818, 0.8257, 0.1457], ["O", 0.9789, 0.6474, 0.9746], ["N", 0.628, 0.2772, 0.5321], ["O", 0.3901, 0.8147, 0.6744], ["Si", 0.9533, 0.5124, 0.9998], ["O", 0.4021, 0.0218, 0.0447], ["N", 0.1074, 0.5791, 0.346], ["N", 0.9735, 0.5489, 0.5669], ["O", 0.7439, 0.8577, 0.2046], ["Si", 0.2602, 0.5573, 0.0668], ["Si", 0.7228, 0.6991, 0.7734], ["Si", 0.9513, 0.3276, 0.3613], ["Si", 0.6593, 0.138, 0.5126], ["N", 0.3261, 0.9972, 0.2721], ["Si", 0.675, 0.9654, 0.1603], ["O", 0.7207, 0.7045, 0.3496], ["O", 0.8739, 0.2648, 0.0027], ["N", 0.2995, 0.4532, 0.9752], ["O", 0.0269, 0.7827, 0.7121], ["O", 0.1861, 0.0503, 0.9735], ["O", 0.7006, 0.3588, 0.1311], ["Si", 0.2478, 0.9054, 0.3635], ["O", 0.1838, 0.7885, 0.3477], ["Si", 0.7019, 0.2387, 0.8137], ["Si", 0.6145, 0.8268, 0.9308], ["Si", 0.7227, 0.597, 0.0193], ["O", 0.8017, 0.8825, 0.4656], ["N", 0.7165, 0.7126, 0.9214], ["O", 0.8674, 0.2467, 0.2837], ["N", 0.9521, 0.711, 0.3938], ["O", 0.246, 0.1945, 0.3701], ["O", 0.1943, 0.6615, 0.0045], ["In", 0.7562, 0.9916, 0.7381], ["O", 0.8165, 0.6015, 0.7421], ["O", 0.954, 0.2783, 0.4875], ["N", 0.491, 0.7558, 0.9565], ["N", 0.8124, 0.4911, 0.9823], ["N", 0.9235, 0.4665, 0.339], ["O", 0.3137, 0.3967, 0.3061], ["Si", 0.079, 0.3285, 0.8638], ["O", 0.6888, 0.131, 0.376], ["N", 0.5465, 0.9826, 0.2165], ["N", 0.7698, 0.3113, 0.7145], ["Si", 0.6929, 0.3755, 0.6191], ["Si", 0.5047, 0.345, 0.5644], ["O", 0.4731, 0.2374, 0.3168], ["O", 0.986, 0.481, 0.1255], ["In", 0.4444, 0.6799, 0.7967], ["O", 0.8926, 0.0539, 0.38], ["O", 0.4894, 0.3439, 0.0631], ["N", 0.9918, 0.2337, 0.8034], ["O", 0.9685, 0.0593, 0.9573], ["O", 0.454, 0.4155, 0.4593], ["Si", 0.8384, 0.5742, 0.6069], ["In", 0.4938, 0.0719, 0.3581], ["O", 0.1484, 0.0015, 0.3696], ["Si", 0.1912, 0.1677, 0.0432], ["In", 0.4985, 0.0374, 0.9119], ["Si", 0.2124, 0.0926, 0.2876], ["Si", 0.0703, 0.7204, 0.3035], ["N", 0.0491, 0.7447, 0.1728], ["N", 0.7754, 0.0843, 0.5812], ["N", 0.2545, 0.6682, 0.5627], ["Si", 0.4376, 0.2195, 0.7565], ["Si", 0.0666, 0.474, 0.2379], ["O", 0.6012, 0.6847, 0.721], ["N", 0.5435, 0.0528, 0.5258], ["Si", 0.3753, 0.3316, 0.9939], ["N", 0.7821, 0.1249, 0.8501], ["N", 0.9688, 0.9848, 0.6006], ["O", 0.4144, 0.2662, 0.6303], ["O", 0.5282, 0.4461, 0.2501], ["O", 0.5669, 0.7206, 0.1777], ["In", 0.0974, 0.648, 0.6304], ["Si", 0.2906, 0.8048, 0.5771], ["O", 0.2063, 0.3858, 0.4909], ["O", 0.6756, 0.3157, 0.9229], ["O", 0.3372, 0.8747, 0.4659], ["Si", 0.4173, 0.9566, 0.1623], ["O", 0.6017, 0.5349, 0.0465], ["O", 0.7637, 0.4729, 0.5583], ["Si", 0.819, 0.7521, 0.4336], ["Si", 0.9077, 0.17, 0.9043], ["O", 0.1819, 0.3806, 0.7857], ["O", 0.3432, 0.5443, 0.7659], ["O", 0.396, 0.0873, 0.7702], ["O", 0.1866, 0.5033, 0.1644], ["N", 0.5928, 0.9218, 0.8129], ["N", 0.055, 0.8486, 0.9596]]}, "structure_after_r2scan": {"lattice_angstrom": [[12.011, -0.129, 0.15], [-0.129, 11.808, 0.157], [0.15, 0.157, 11.803]], "sites_fractional": [["O", 0.65, 0.928, 0.0206], ["O", 0.1841, 0.8937, 0.6162], ["O", 0.7936, 0.6854, 0.5505], ["Si", 0.3039, 0.4299, 0.8312], ["Si", 0.0763, 0.9891, 0.9231], ["Si", 0.8736, 0.0027, 0.4995], ["In", 0.2467, 0.5422, 0.4598], ["O", 0.5727, 0.4218, 0.6538], ["N", 0.0884, 0.3397, 0.2947], ["O", 0.3055, 0.2284, 0.0651], ["Si", 0.4583, 0.7227, 0.0998], ["Si", 0.4455, 0.3682, 0.3301], ["Si", 0.9781, 0.5622, 0.4202], ["Si", 0.6961, 0.7314, 0.2208], ["O", 0.7974, 0.8201, 0.7455], ["O", 0.572, 0.1878, 0.7933], ["In", 0.4847, 0.9598, 0.6624], ["O", 0.021, 0.4457, 0.9006], ["In", 0.9184, 0.7874, 0.8716], ["O", 0.1461, 0.126, 0.1776], ["O", 0.0913, 0.999, 0.7858], ["Si", 0.2066, 0.3247, 0.3677], ["In", 0.9202, 0.2097, 0.6429], ["O", 0.7633, 0.0735, 0.1757], ["Si", 0.0845, 0.7317, 0.0353], ["Si", 0.0643, 0.9324, 0.6716], ["Si", 0.5781, 0.42, 0.1255], ["Si", 0.8074, 0.1293, 0.2936], ["O", 0.3785, 0.612, 0.1142], ["N", 0.3868, 0.3094, 0.8543], ["O", 0.113, 0.2653, 0.9853], ["O", 0.766, 0.6523, 0.1364], ["Si", 0.7699, 0.3529, 0.0139], ["O", 0.3868, 0.827, 0.1485], ["O", 0.9834, 0.6477, 0.9692], ["N", 0.6278, 0.272, 0.5288], ["O", 0.3839, 0.8131, 0.6802], ["Si", 0.9559, 0.5115, 0.9982], ["O", 0.404, 0.028, 0.0417], ["N", 0.1099, 0.5768, 0.3486], ["N", 0.9701, 0.5448, 0.5685], ["O", 0.7406, 0.8604, 0.2016], ["Si", 0.2628, 0.5596, 0.0636], ["Si", 0.7242, 0.6989, 0.7691], ["Si", 0.9521, 0.3254, 0.3574], ["Si", 0.6594, 0.1337, 0.5076], ["N", 0.3257, 0.9996, 0.2707], ["Si", 0.6745, 0.9687, 0.156], ["O", 0.7263, 0.7067, 0.3508], ["O", 0.8688, 0.2616, 0.0055], ["N", 0.3033, 0.4548, 0.9747], ["O", 0.0155, 0.8016, 0.7129], ["O", 0.1818, 0.0551, 0.9761], ["O", 0.6949, 0.353, 0.1313], ["Si", 0.2511, 0.9034, 0.3652], ["O", 0.1906, 0.7853, 0.3426], ["Si", 0.7032, 0.2368, 0.815], ["Si", 0.6171, 0.8262, 0.9287], ["Si", 0.7261, 0.5968, 0.0201], ["O", 0.8177, 0.8811, 0.4677], ["N", 0.7225, 0.7151, 0.9199], ["O", 0.8696, 0.2504, 0.2748], ["N", 0.9578, 0.7099, 0.3933], ["O", 0.2424, 0.193, 0.3703], ["O", 0.1991, 0.663, 0.996], ["In", 0.7513, 0.9928, 0.7353], ["O", 0.8094, 0.5954, 0.7412], ["O", 0.9487, 0.2725, 0.4837], ["N", 0.4954, 0.7535, 0.9592], ["N", 0.8155, 0.4916, 0.9857], ["N", 0.9258, 0.4653, 0.337], ["O", 0.3151, 0.3969, 0.3051], ["Si", 0.0779, 0.3276, 0.8647], ["O", 0.6907, 0.1306, 0.3699], ["N", 0.5467, 0.9879, 0.2121], ["N", 0.7717, 0.3027, 0.7074], ["Si", 0.6951, 0.3678, 0.6133], ["Si", 0.5077, 0.3408, 0.5642], ["O", 0.4726, 0.2393, 0.3191], ["O", 0.9903, 0.4785, 0.1234], ["In", 0.4452, 0.6771, 0.8014], ["O", 0.8931, 0.0571, 0.3711], ["O", 0.487, 0.3419, 0.0654], ["N", 0.9894, 0.2341, 0.8057], ["O", 0.9634, 0.0566, 0.9611], ["O", 0.4541, 0.4135, 0.4618], ["Si", 0.8352, 0.5683, 0.6064], ["In", 0.4922, 0.0728, 0.3562], ["O", 0.1503, 0.9946, 0.3766], ["Si", 0.1842, 0.1695, 0.0494], ["In", 0.5102, 0.0375, 0.9125], ["Si", 0.2098, 0.0904, 0.2906], ["Si", 0.0774, 0.7178, 0.3008], ["N", 0.057, 0.7376, 0.1686], ["N", 0.7731, 0.0804, 0.5754], ["N", 0.2378, 0.674, 0.5718], ["Si", 0.4365, 0.2149, 0.7625], ["Si", 0.0687, 0.475, 0.2367], ["O", 0.6015, 0.6864, 0.7246], ["N", 0.5438, 0.0469, 0.5223], ["Si", 0.3731, 0.331, 0.999], ["N", 0.7783, 0.1208, 0.8545], ["N", 0.9741, 0.0086, 0.5975], ["O", 0.4169, 0.2609, 0.6343], ["O", 0.5285, 0.4489, 0.2497], ["O", 0.5664, 0.7179, 0.1836], ["In", 0.0741, 0.6695, 0.6241], ["Si", 0.2847, 0.8081, 0.5853], ["O", 0.2053, 0.3781, 0.493], ["O", 0.6794, 0.3184, 0.9203], ["O", 0.336, 0.8741, 0.469], ["Si", 0.4185, 0.9604, 0.1603], ["O", 0.6045, 0.5336, 0.0441], ["O", 0.7633, 0.4701, 0.5501], ["Si", 0.8261, 0.7516, 0.4319], ["Si", 0.903, 0.1676, 0.9076], ["O", 0.1852, 0.3777, 0.7877], ["O", 0.3524, 0.539, 0.7597], ["O", 0.3985, 0.0802, 0.7751], ["O", 0.1874, 0.5056, 0.1633], ["N", 0.5942, 0.9198, 0.8099], ["N", 0.0553, 0.8507, 0.9563]]}, "run_times": ["r²SCAN and HSE06 on the channel's crystal in our DFT code (4 atoms): 11 s on 16 vCPUs (Intel Xeon).", "melt, quench and vibrations of the glass with PET-MAD, 6 runs (122 atoms): 2,942 to 3,242 s each on 4 vCPUs (AMD EPYC).", "r²SCAN relaxation of the glass in our DFT code, 5 runs (122 atoms): 268 to 362 s each on 16 vCPUs (Intel Xeon).", "levels of the glass in our DFT code, once with HSE06 and twice with dielectric-dependent PBE0, 5 runs (122 atoms): 294 to 440 s each on 16 vCPUs (Intel Xeon).", "r²SCAN relaxation of the glass in our DFT code, with no result: 646 s on 16 vCPUs (Intel Xeon).", "melt and quench of the insulator on the channel with PET-MAD, 10 runs (308 atoms): 714 to 1,751 s each on 16 vCPUs (AMD EPYC, Intel Xeon).", "r²SCAN relaxation of the stack in our DFT code, 10 runs (398 atoms): 426 to 1,520 s each on 16 vCPUs (Intel Xeon)."]}